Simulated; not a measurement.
{"step": "Ru(C6H6)(chd)* + O* → Ru(cyclo[CH2CHCHCHCHCH])(C6H6)* + OH*", "covered_by": "O*, 10 in the cell, or 5.9 a nm²", "abbreviations": {"chd": "1,3-cyclohexadiene, C6H8", "C6H6": "benzene, C6H6"}, "face": "Ru(10-15)", "about": "Part of a network of reactions for the thermal atomic layer deposition of Ru on itself. The slab was cut from the crystal at rev-vdW-DF2's lattice (a = 2.711, c = 4.276 Å), and is 7.2 Å thick, with its lowest 50% of atoms held. It has narrow (0001) terraces, between steps of both close-packed sorts. In rev-vdW-DF2's tests of this slab with Cl, CO and an adatom, a finer k-mesh than the energies' moved an energy of adsorption by up to 0.01 eV (0.6%), a wider cell (where the site was the same) by 0.01 eV (0.6%), and more held layers by 0.13 eV (7.0%), where the percentages are of those energies' mean size.", "method": "Plane-wave PAW DFT in our DFT code. rev-vdW-DF2 made the structures and vibrations, from starts that learned potentials proposed, and r²SCAN+rVV10, optB88-vdW and RPBE are single points on those structures. optB88-vdW is close kin to rev-vdW-DF2, so their agreement shows little. RPBE has no dispersion, so it binds large fragments too weakly, to the slab and to each other. A star marks what is adsorbed. Energies are electronic, with no zero-point energy unless they say so. PET-MAD ran with D3 dispersion. The slab is Ru100, with its lowest 50 atoms held, in a cell of 1.69 nm² by 25 Å, with a dipole correction. Its k-mesh is 2×2 shifted for structures and 2×2 shifted for energies, which are extrapolated from a Gaussian smearing of 0.2 eV. Each energy had a search for lower electronic states. rev-vdW-DF2's also tested for a magnet, and the other methods have spin only where it found one. In a bond or a structure the slab's atoms are marked (s) and the layer's (l), and z is from the slab's highest atom under the layer alone. Atoms count as bonded within 1.22 times the sum of their covalent radii plus 0.1 Å, and hollows of different stacking aren't told apart. Wavenumbers are with the slab held still, so by the reduced mass the stretch of a bond to one of its atoms is too low, by up to about half where that atom is much the lighter. The layer is held still too, so the stretch of a heavy atom's bond to one of its light atoms can be several times too low. The layer's copies are spectators, and whatever the equation names is added to them. Every structure has that same count, which stay whole on the slab but are arranged anew, and its energy is taken against the layer alone, as its own search arranged it, which needn't be the lowest way. What is added can squeeze the spectators into the rest of a small cell, which can cost more than on a wide face at this coverage. Only a metal atom that is added, bare or in a complex, may bond to spectators, and not if one of its ligands is their like. Any other bond to one counts as another species, and so as another step. Whether such a layer would form, or last at a process's temperature, isn't tested here. Each reactant and product is at its lowest found, in a cell of its own with the whole layer. But Ru(C6H6)(chd)* was sought by landing the free molecule, so a lower form may lie behind a barrier. A path may pass through such a form, and the values still count from the given one.", "the_layer_alone_in_rev-vdW-DF2": {"copies_by_their_bonds": {"O to 3 Ru": 8, "O to 2 Ru": 2}}, "search": "The learned potential PET-MAD began 18 scans and 40 guesses with the bonds half made, tried tops in 80 further arrangements of the spectators, and refined the lowest. Another search began from a low pose of Ru(C6H6)(chd)* that DFT had relaxed. DFT tried only the lowest few paths, and a lower one may exist. Moves between sites, of the spectators too, are taken to be faster than the step.", "known_errors": ["Against 15 barriers of small molecules on Ru, Rh, Ir and NiAl, derived from measurements (three are those of functionals that match molecular beams, one of them RPBE), the mean absolute error was 0.41 eV (46% of the mean size) in rev-vdW-DF2, 0.50 (55%) in r²SCAN+rVV10, 0.35 (39%) in optB88-vdW and 0.16 (18%) in RPBE. On average rev-vdW-DF2 put the 7 from the gas 0.56 eV (77%) too low, the 5 splittings on the surface 0.29 eV (31%) too low and the 3 recombinations 0.28 eV (22%) too high. In rev-vdW-DF2, 29 differences between them of over 0.2 eV (0.87 on average) were 58% off, and 86% had the right sign. So rev-vdW-DF2 missed our pass mark (0.2 eV and 25%, with differences under 50% off and 85% right in sign). RPBE met it. Trends between faces are barely tested. No measured case had a halogen, a precursor or a large ligand, or was on Mo or a silicide.", "In all 26 whole reactions that were checked against tabulated enthalpies (of metal halides, carbonyls and RuO₄), all four methods put the way from the gaseous precursor to the film too far uphill, by a mean 1.6 to 1.9 eV a molecule (47% to 57% of the mean size). Their spread doesn't show this error, and how it's shared among the steps is unknown.", "That check is of clean faces. Among spectators only two values were checked, water's binding among O on Ru and CO's barrier to burning among O on Rh (with 0.44 of a layer, against the measured 0.5), and the mean absolute error was 0.18 eV (20% of the mean size) in rev-vdW-DF2, 0.33 (37%) in r²SCAN+rVV10, 0.18 (21%) in optB88-vdW and 0.27 (30%) in RPBE. These are too few for a pass.", "A lower arrangement may exist. A fragment that is no step's reactant has seldom had such a start.", "Of 161 random states and tops on covered faces, a search twice as long from another seed found one lower by over 0.1 eV for 29 (18%), by 1.12 eV at most, and only a higher one for 25. It found one for 1 of the 2 that had none.", "In 14 random cases with no spin in the narrower cells, VASP's r²SCAN+rVV10 gave the saddles' heights over their two ends within 0.008 eV of this program's on average (1.0% of their mean size), and 0.04 eV at worst."], "outcome": "The top is a saddle that was converged on DFT's forces, with a negative curvature along its mode. DFT relaxations from its two sides gave the structures before and after it. Those could stop at 0.05 eV/Å, so either may be a shelf and no true minimum.", "top_above_the_reactants_eV": {"covered": {"rev-vdW-DF2": 1.73, "r²SCAN+rVV10": 1.77, "optB88-vdW": 1.73, "RPBE": 1.91, "range": "0.18 eV, 10% of their mean size (0.04 eV without RPBE)"}, "clean": {"rev-vdW-DF2": 2.03, "r²SCAN+rVV10": 2.29, "optB88-vdW": 1.85, "RPBE": 1.65}}, "rise_of_the_top_from_the_clean_face_eV": {"rev-vdW-DF2": 1.31, "r²SCAN+rVV10": 1.38, "optB88-vdW": 1.25, "RPBE": 2.11, "range": "0.86 eV, 57% of their mean size (0.13 eV without RPBE)", "signs": "agree"}, "rates": {"about": "By transition-state theory, at kT/h over the highest in free energy of the top and the two sides, with no tunnelling, diffusion or count of equivalent paths. Where two fragments meet, a constant is per site, and is to be multiplied by both coverages. The adsorbate's atoms vibrate harmonically on a rigid slab, with imaginary modes and those under 50 cm⁻¹ raised to that, which understates the entropy of what is loosely bound. They leave out the layer's own vibrations and the entropy of its arrangements. The products apart have no energy here, so no rise to them is counted.", "°C": [200, 300, 400], "forward": {"rev-vdW-DF2_zero_point_change_to_the_top_eV": -0.16, "rev-vdW-DF2_prefactor_over_the_top_at_300_°C_per_s": "7.9e+12", "log10_rate_constant_per_s": {"rev-vdW-DF2": [-3.9, -0.9, 1.2], "r²SCAN+rVV10": [-4.3, -1.2, 0.9], "optB88-vdW": [-3.9, -0.9, 1.2], "RPBE": [-5.9, -2.5, -0.2], "range": [2.0, 1.6, 1.4], "range_without_RPBE": [0.4, 0.3, 0.3]}}}, "in_rev-vdW-DF2": {"apart": {"Ru(C6H6)(chd)*": "Ru to 5 Ru; C to 1 Ru (×4); C to 2 Ru", "O*": "O to 3 Ru"}, "along_the_path": {"before": {"eV_against_the_top_on_the_structures_mesh": -0.59, "parting_C11–H13_Å": 1.11, "forming_H13–O28_Å": 2.5, "bonded": "Ru to 5 Ru; C to 1 Ru (×5); O to 3 Ru"}, "top": {"eV_against_the_top_on_the_structures_mesh": 0.0, "parting_C11–H13_Å": 1.4, "forming_H13–O28_Å": 1.21, "bonded": "Ru to 5 Ru; C to 1 Ru (×6); O to 3 Ru"}, "after": {"eV_against_the_top_on_the_structures_mesh": -0.3, "parting_C11–H13_Å": 2.08, "forming_H13–O28_Å": 1.0, "bonded": "Ru to 5 Ru; C to 1 Ru (×6); O to 3 Ru"}}, "at_the_top": {"bonds_to_the_slab_Å": {"Ru1–Ru(s)": [2.59, 2.62, 2.66, 2.67, 2.7], "C2–Ru(s)": [2.38], "C16–Ru(s)": [2.41], "C18–Ru(s)": [2.22], "C20–Ru(s)": [2.22], "C22–Ru(s)": [2.49], "C24–Ru(s)": [2.24], "O28–Ru(s)": [2.09, 2.14, 2.2]}, "own_bonds_Å": {"Ru1–C4": 2.23, "C2–C4": 1.48, "Ru1–C6": 2.23, "C4–C6": 1.42, "C6–C8": 1.51, "C8–C11": 1.52, "C11–H13": 1.4, "C2–C14": 1.42, "C11–C14": 1.4, "Ru1–C16": 2.44, "C16–C18": 1.46, "C18–C20": 1.44, "C20–C22": 1.47, "C22–C24": 1.44, "Ru1–C26": 2.21, "C16–C26": 1.46, "C24–C26": 1.45, "H13–O28": 1.21}, "bader_charge_e": -0.72, "bader_charges_e": {"Ru1": 0.31, "C2": -0.14, "C4": -0.11, "C6": -0.12, "C8": 0.06, "C11": -0.13, "C14": -0.01, "C16": -0.14, "C18": -0.11, "C20": -0.1, "C22": -0.14, "C24": -0.11, "C26": -0.1, "O28": -0.94}, "work_function_eV": {"the_layer_alone": 5.87, "with_it": 4.92}, "wavenumbers_cm-1": "1213i 82 89 106 113 120 147 162 175 177 205 215 259 283 287 295 318 353 367 406 444 473 524 541 550 553 570 595 610 702 725 782 783 799 806 835 842 843 858 873 877 891 928 947 954 967 985 1013 1020 1086 1089 1100 1125 1134 1153 1158 1173 1212 1269 1284 1286 1289 1330 1336 1344 1377 1392 1397 1409 1442 1503 2766 2866 2887 2928 3000 3005 3016 3020 3041 3045 3057 3108 3127", "to_the_nearest_spectators_Å": ["H3–O(l) 2.08", "H25–O(l) 2.26", "H15–O(l) 2.26"], "structure_Å": "Ru1 0.00 0.00 0.64; C2 -2.49 1.90 1.39; H3 -2.77 2.94 1.17; C4 -1.04 1.71 1.62; H5 -0.45 2.62 1.40; C6 -0.55 0.85 2.63; H7 0.44 1.10 3.04; C8 -1.50 0.21 3.61; H9 -1.47 0.83 4.53; H10 -1.17 -0.79 3.95; C11 -2.93 0.18 3.11; H12 -3.67 -0.22 3.81; H13 -2.91 -0.79 2.10; C14 -3.36 1.22 2.28; H15 -4.41 1.51 2.29; C16 1.63 -1.33 1.87; H17 1.84 -0.56 2.62; C18 2.74 -2.28 1.70; H19 3.59 -2.13 2.37; C20 2.48 -3.60 1.21; H21 3.12 -4.41 1.57; C22 1.10 -4.04 0.92; H23 0.94 -5.12 1.12; C24 0.01 -3.19 1.31; H25 -0.87 -3.68 1.75; C26 0.27 -1.85 1.81; H27 -0.39 -1.59 2.63; O28 -2.85 -1.55 1.16; Ru(s) -0.70 1.13 -1.59; Ru(s) 0.61 -1.31 -1.64; Ru(s) -2.00 -1.14 -0.71; Ru(s) 1.28 2.14 -0.17; Ru(s) 2.51 -0.35 -0.15; Ru(s) -3.25 1.27 -0.78; Ru(s) 3.82 -2.57 -0.22; Ru(s) -0.61 -3.53 -0.82; Ru(s) -4.53 -1.05 -0.07; Ru(s) -3.25 -3.34 -0.05; O(l) -3.01 4.50 -0.17; O(l) -2.84 -4.67 1.28; O(l) -5.61 -0.07 1.20"}}, "notes": ["Some of the clean face's values are from a cell of another width.", "The two faces' tops are bound in unlike ways, so their difference includes a change of path."], "doubts": ["Some of these results are doubtful; see the notes after them."], "notes_on_the_results": {"doubts": ["Ru(C6H6)(chd)* has a ring that lies on the surface, and holds its Ru by only one carbon, so it's well on the way to splitting.", "Ru(C6H6)(chd)* on the clean face has a ring that lies on the slab, and holds its Ru by only one carbon, so it's well on the way to splitting.", "In rev-vdW-DF2 2 of 4 starts of Ru(C6H6)(chd)* on the clean face didn't stay as they were. The lowest of those became Ru(chd)* + C6H6*, 0.92 eV below the given state, which may be short-lived."]}, "run_times": ["a search for a fragment's layers with the learned potential PET-MAD (140 atoms): 4,876 s on 16 vCPUs (AMD EPYC).", "anneals by molecular dynamics, and relaxations with a learned potential, and not DFT (110 atoms): 48 s on one shared H100.", "relaxations with a learned potential, and not DFT (110 atoms): 1 s on one shared H100.", "rev-vdW-DF2 relaxation of a slab in our DFT code, 5 runs (110 atoms): 116 to 188 s each on 16 vCPUs (AMD EPYC).", "rev-vdW-DF2 single point on a slab in our DFT code, with a search for lower electronic states, 4 runs (110 to 138 atoms): 81 to 1,042 s each on 16 vCPUs (AMD EPYC).", "a search for a fragment's poses with the learned potential PET-MAD (127 atoms): 1,795 s on 16 vCPUs (AMD EPYC).", "a search for a step's saddles with the learned potential PET-MAD, 3 runs (128 to 138 atoms): 3,639 to 5,061 s each on 16 vCPUs (AMD EPYC, Intel Xeon).", "a search for a fragment's poses among spectators with the learned potential PET-MAD (137 atoms): 1,637 s on 16 vCPUs (Intel Xeon).", "rev-vdW-DF2 search for a saddle and its ends in our DFT code, with the learned potential PET-MAD choosing the steps, 2 runs (138 atoms): 5,679 to 6,779 s each on 16 vCPUs (AMD EPYC, Intel Xeon).", "r²SCAN+rVV10 single point on a slab in our DFT code, with a search for lower electronic states, 2 runs (110 to 138 atoms): 335 to 461 s each on 16 vCPUs (AMD EPYC, Intel Xeon).", "optB88-vdW single point on a slab in our DFT code, with a search for lower electronic states, 2 runs (110 to 138 atoms): 96 to 301 s each on 16 vCPUs (AMD EPYC, Intel Xeon).", "RPBE single point on a slab in our DFT code, with a search for lower electronic states, 2 runs (110 to 138 atoms): 61 to 122 s each on 16 vCPUs (AMD EPYC).", "rev-vdW-DF2 force constants of an adsorbate by finite differences in our DFT code, 5 runs (138 atoms): 1,383 to 3,670 s each on 16 vCPUs (AMD EPYC, Intel Xeon)."]}